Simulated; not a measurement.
{"formula": "TaCu3Po2Se2", "space_group": "Cmm2", "property": "refractive index and optical absorption", "method": {"name": "r²SCAN+rVV10 by independent particles, moved to HSE06's gap, without excitons, local fields, phonons or spin–orbit coupling", "program": "dft", "known_error": "In our tests on 54 crystals with direct gaps over 1.2 eV, it missed the refractive index measured below the gap by 3% on average, while Abbe numbers were about a quarter too high, and absorption near the edge was often only half the measured."}, "notes": ["If p, d or f levels of Po form a band edge, spin–orbit coupling mixes them, which can brighten a weak or forbidden transition, though not one that parity forbids, and can shrink the spread between polarisations.", "The onsets share the error of HSE06's gap. We have no test against measurement on compounds of Po or At, and in our tests on 56 of Tl, Pb or Bi, HSE06 without spin–orbit coupling missed the measured gap by 0.5 eV on average, and was usually too wide.", "Coordinates of k are in the reciprocal axes of the conventional cell.", "The remaining notes are on the crystal's structure and ground state.", "Nearly all the compounds of Po from which the hull is built are copies of like elements' compounds, so a missing competing phase is likelier than usual.", "Without spin–orbit coupling, the gap in r²SCAN+rVV10 of a compound of Pb, Bi or Po can be far wider than the real one, as it is in PbTe and Bi₂Te₃.", "With spin–orbit coupling a gap in r²SCAN+rVV10 is usually too narrow, so it needn't be nearer the real one than the gap without."], "caution": "Some of these results are doubtful; see the notes after them.", "structure": {"cell": {"a": 8.184, "b": 8.364, "c": 5.782}, "sites": [["Ta", "2a", 0, 0, 0], ["Cu", "2a", 0, 0, 0.4921], ["Cu", "4c", 0.25, 0.25, 0.0182], ["Po", "4d", 0.2756, 0, 0.7311], ["Se", "4e", 0, 0.2378, 0.2469]], "relaxed_in": "r²SCAN+rVV10", "starting_structure": "a guess, made by putting other elements into another crystal's structure, with its cell estimated from like compounds, by learned potentials and a fit to DFT's volumes"}, "values": {"refractive_index_at_long_wavelengths": 3.01, "electronic_permittivity": 9.03, "refractive_index_at_589_nm": 3.63, "refractive_index_at_589_nm_by_polarisation": {"along a": 3.83, "along b": 3.55, "along c": 3.5}, "birefringence_at_long_wavelengths": 0.202, "birefringence_at_589_nm": 0.332, "abbe_number": null, "onset_of_direct_absorption_at_1_per_μm_eV": 2.15, "onset_above_band_gap_eV": 0.64, "onset_of_direct_absorption_at_10_per_μm_eV": 2.41, "direct_absorption_at_589_nm_per_μm": 0.73, "efficiency_of_an_ideal_solar_cell_0.5_μm_thick_by_direct_absorption_percent": 13.2}, "ground_state": {"method": "r²SCAN+rVV10", "program": "dft", "energy_above_hull_meV_per_atom": 59, "magnetic_order": "none"}, "notes_on_the_results": {"notes": ["Every transition is moved up by 0.52 eV, which makes the least direct gap 2.01 eV, as in HSE06. The band gap in HSE06 is 1.51 eV, and without phonons nothing is absorbed between the two.", "The transition across r²SCAN+rVV10's least direct gap, at the zone-boundary point k = (0, 0, 0.5), is weak: its Kane energy 2|p|²/m is 0.07 eV, as a mean over polarisations (0.00 along a, 0.22 along b and 0.00 along c). The first transition at that point whose mean Kane energy is 1 eV or more lies 1.75 eV higher.", "Some polarisation reaches 1 per μm at 2.05 eV, and at 2.28 eV all of them do, a spread of 0.23 eV. By axis, it is first reached at 2.28 eV along a, 2.05 eV along b and 2.26 eV along c.", "Up to 9 eV, the mean ε₂, smoothed by 0.1 eV, has peaks of 12 at 3.1 eV and 8.0 at 7.4 eV.", "Light of 589 nm lies above the direct gap, so the index there is the real part of a complex one, which we haven't tested and which can change fast with the wavelength. The mean index rises by 0.8044 from 656 to 486 nm, for an Abbe number of 3.3, which doesn't count, since the crystal absorbs at or near those wavelengths.", "Sunlight (AM1.5G) offers 28.8 mA/cm² above the band gap of 1.51 eV, of which a film 500 nm thick on a mirror, with no reflection at its front, absorbs 12.1 by direct transitions. With only the radiative loss of a perfect absorber with that gap, a film's efficiency would be 13.2%. With so indirect a gap a real film also absorbs with a phonon's help, as silicon does, and could be far more efficient.", "Spin–orbit coupling, which is left out, narrows the least direct gap by 0.11 eV, and may move the onsets by as much. A solar cell's efficiency could be far from this one."]}, "run_times": {"this_property": ["HSE06 single point with band energies (8 atoms, 108 k-points, bands at 6 k-points): 2.9 min on 16 vCPUs (Intel Xeon).", "r²SCAN+rVV10 single point with independent-particle optics, 2 runs (8 atoms, 96 k-points): 72 s (1 k-point for the optics, 18 empty bands) and 13 min (42 empty bands, k·p interpolation between the k-points) on 4 vCPUs (Intel Xeon).", "Together these used 1.7 vCPU-hours."]}}